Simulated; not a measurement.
{"material": "amorphous SiO₂/largely crystalline HfO₂ with an oxide layer of 50% Nb and 50% Y", "family": "dipole layers between amorphous silica and largely crystalline hafnia", "design": {"dopant": "Nb", "codopant": "Y", "share": 50}, "added_cations_1e14_per_cm2": {"Nb": 3.63, "Y": 3.63}, "method": "Learned potentials made this structure. NEP89 quenched the two films, and PET-MAD relaxed them, and then, with every mass set to 25 u, melted the middle of the stack at 5000 K, held it at 3200 K for 4.5 ps, cooled it to 1400 K in 9 ps and then to 100 K, and relaxed it. r²SCAN at 500 eV (PAW, Γ point, dipole correction) then relaxed it for up to 12 steps, towards 0.12 eV/Å. Atoms tagged 0 stayed where the potentials put them, and those tagged 2 moved as one body. The undoped stacks' and crystalline oxides' values were calculated beforehand in the DFT code, with the same PAW files. A threshold shift is the vacuum step of a blank, which is the same stack with a layer of HfO₂, less this stack's.", "check_against_measurements": "This method missed its check: for six elements, differences between mean shifts were 0.32 V off, where 0.25 was allowed and predicting no change gives 0.44. That supports a large change's direction, and not its size. The other quantities are unchecked. No measured shift was compared for Nb. Measured with Y alone, in other stacks: −0.14 V for 0.1 nm of its oxide, and −0.22 V for 0.7 nm (Zheng et al., IEEE Transactions on Electron Devices, 2022).", "limits": "There is no silicon channel, gate metal or fixed charge, and the layer was put at the interface by hand. The potentials have no explicit long-range electrostatics. PET-MAD's energies favour large dipoles more than r²SCAN's do, so it probably exaggerates differences between layers. The slab's free faces can set its gap. The melt's height is fixed by an assumed volume for each oxide, which the added thickness mostly repeats.", "note": "This is one small glass. Its step scatters from glass to glass by 0.6 to 1.2 V, depending on the layer, so only the mean of many is a prediction. A state's shares are as the DFT code divides it among the atoms, and another division would give other shares.", "zero_of_the_shifts": "The blank only adds HfO₂ to HfO₂, which should shift nothing, yet its vacuum step lies 0.26 ± 0.05 V from that of the stack with no layer, for an unknown cause. So the zero of these shifts is unsure by about that much, and those from the blank were mostly more negative than the measured ones. This layer's mean shift is negative from the blank and positive from the stack with no layer, so the calculation doesn't show which way it moves a threshold.", "threshold_shift_of_all_cells_V": {"mean": -0.158, "standard_error": 0.061, "cells": 126, "mean_from_the_stack_with_no_layer": 0.104}, "r2SCAN": {"vacuum_step_hafnia_less_silica_eV": -1.728, "slab_gap_eV": 3.2, "highest_filled_state_shares": {"O": 0.94, "Si": 0.03, "Hf": 0.0, "Nb": 0.01, "Y": 0.02}, "lowest_empty_state_shares": {"O": 0.33, "Si": 0.03, "Hf": 0.0, "Nb": 0.63, "Y": 0.01}, "threshold_shift_V": 0.048, "largest_force_left_eV_per_angstrom": 0.046, "dopants": {"Nb": {"effective_coordination_number": 4.6, "oxygen_bond_angstrom": 1.922, "share_of_its_oxygens_on_Si": 0.32, "share_of_its_oxygens_on_Hf": 0.5}, "Y": {"effective_coordination_number": 4.94, "oxygen_bond_angstrom": 2.242, "share_of_its_oxygens_on_Si": 0.64, "share_of_its_oxygens_on_Hf": 0.32}}, "Si_O_Si_bridges": 39, "oxygens_on_one_Si": 18, "O_O_bonds": 0}, "structure_from_the_learned_potentials": {"cell_angstrom": [10.5, 10.5, 30.0], "elements": "O O Si O O Si O Si Si O O O Si O O O O O O O O O O Si O O O O O Si Si O Si Si O O O O Si O O O O Si Si O Si Si Si O O Si Si O Si O O O Si O O O Si O Si O O Si O O O Si O O Hf O O O Hf O Hf O O O O O O Hf O O Hf O O O O O Hf O Hf O Hf O Hf O Hf Hf O Hf Hf Hf O Hf O O Hf O O Hf O Hf O Hf O O O O O O O O Hf Hf O Hf O O O O Hf O Hf O O O O O O O O Nb O Nb O O O Nb Y O O Y O O O Y Nb O O Y", "tags": "101110010000011110111100011001100101111000100010100000101101001000011010121221211211122112111121122211222212222121212122112212211112111222211212111111111111111111111111", "positions_angstrom": [[6.538, 6.882, 11.226], [4.267, 9.809, 8.981], [2.3, 4.626, 11.006], [2.789, 7.366, 20.387], [1.457, 2.013, 12.739], [1.011, 0.326, 6.934], [6.202, 9.382, 7.061], [8.946, 9.932, 12.454], [4.406, 6.244, 7.403], [1.91, 1.123, 5.832], [3.037, 5.492, 7.793], [6.726, 3.792, 5.373], [10.164, 8.204, 6.821], [1.076, 6.554, 10.258], [9.523, 0.506, 11.358], [1.485, 2.406, 15.879], [9.678, 3.055, 11.551], [7.624, 4.59, 7.791], [3.192, 6.04, 11.126], [4.361, 1.1, 13.079], [3.522, 3.582, 11.512], [2.755, 0.767, 10.483], [8.337, 10.475, 8.051], [10.288, 6.881, 9.363], [7.386, 8.302, 9.1], [1.902, 4.027, 9.565], [10.139, 9.035, 13.113], [5.408, 3.419, 7.655], [9.9, 5.67, 8.357], [2.138, 7.342, 11.191], [0.863, 6.401, 16.253], [10.489, 1.35, 7.639], [3.357, 1.663, 6.359], [0.869, 8.327, 13.893], [8.288, 2.269, 6.72], [0.22, 7.116, 14.864], [10.048, 5.562, 16.754], [7.196, 3.048, 15.313], [7.683, 7.785, 10.623], [9.252, 4.658, 5.869], [2.946, 2.609, 7.64], [0.332, 9.541, 6.208], [2.166, 5.515, 15.895], [2.288, 4.052, 7.968], [7.985, 3.82, 6.401], [8.599, 2.178, 9.355], [8.683, 1.886, 10.969], [4.647, 9.438, 7.44], [2.767, 9.988, 9.489], [0.233, 6.815, 6.186], [1.908, 10.267, 8.158], [6.268, 4.406, 8.644], [8.918, 1.454, 7.958], [4.84, 5.424, 6.037], [10.431, 2.254, 15.519], [10.433, 8.205, 8.435], [4.12, 5.963, 13.804], [6.256, 3.996, 10.163], [7.622, 9.087, 7.715], [9.132, 7.041, 10.471], [4.16, 0.255, 6.587], [5.475, 5.844, 8.611], [6.845, 4.461, 14.558], [4.175, 7.852, 7.193], [10.364, 5.351, 6.824], [8.543, 8.26, 6.662], [1.026, 4.237, 6.967], [0.289, 3.217, 12.679], [3.137, 9.54, 18.981], [4.233, 2.712, 5.443], [7.283, 1.834, 11.707], [5.255, 3.833, 6.058], [7.571, 8.586, 14.957], [6.743, 0.784, 24.567], [5.421, 4.156, 18.431], [6.746, 4.284, 24.576], [1.492, 0.782, 24.567], [8.703, 2.815, 19.365], [2.788, 9.525, 24.198], [9.956, 0.715, 15.45], [4.403, 6.239, 20.483], [9.514, 2.532, 22.808], [5.768, 4.157, 20.584], [0.385, 7.876, 20.873], [1.743, 9.255, 14.832], [9.185, 7.784, 24.619], [6.792, 6.031, 22.615], [7.609, 2.272, 17.172], [9.053, 8.478, 16.95], [6.788, 9.534, 22.61], [1.753, 9.526, 20.486], [0.396, 0.662, 21.028], [8.621, 0.537, 17.727], [5.524, 7.843, 21.007], [6.792, 2.54, 22.613], [3.662, 2.792, 19.149], [10.075, 4.189, 18.433], [1.54, 6.028, 22.615], [2.79, 2.528, 24.201], [6.744, 7.785, 24.568], [6.964, 2.354, 20.523], [6.126, 5.563, 15.594], [8.04, 9.531, 24.193], [4.26, 9.527, 22.808], [0.126, 0.782, 23.093], [8.041, 2.53, 24.197], [5.553, 0.885, 20.953], [8.04, 6.031, 24.2], [2.789, 6.026, 24.202], [0.125, 7.781, 23.094], [3.934, 7.778, 24.625], [1.272, 5.967, 20.462], [3.938, 4.276, 24.627], [4.833, 6.015, 18.632], [5.374, 7.778, 23.097], [0.418, 9.726, 18.912], [4.263, 6.028, 22.814], [6.748, 9.468, 20.44], [1.492, 7.778, 24.57], [0.129, 4.281, 23.098], [2.886, 0.874, 20.584], [9.742, 0.943, 19.372], [9.185, 0.778, 24.618], [9.512, 9.532, 22.802], [3.414, 1.024, 17.368], [3.933, 0.773, 24.62], [1.543, 2.538, 22.614], [6.889, 0.673, 15.917], [9.991, 6.024, 19.312], [5.654, 9.952, 18.851], [2.037, 2.84, 20.532], [5.379, 4.28, 23.101], [4.2, 4.034, 16.742], [2.575, 3.057, 17.366], [6.086, 2.076, 18.631], [4.265, 2.531, 22.814], [1.538, 9.529, 22.611], [9.188, 4.279, 24.621], [5.374, 0.778, 23.095], [8.217, 8.463, 19.689], [9.831, 8.0, 18.727], [1.496, 4.281, 24.575], [8.095, 0.629, 20.568], [9.513, 6.031, 22.811], [1.18, 4.506, 12.174], [0.385, 4.135, 20.943], [5.917, 3.86, 13.376], [7.254, 4.24, 17.767], [1.756, 7.613, 12.707], [4.124, 5.959, 15.566], [8.213, 0.188, 13.693], [8.368, 10.03, 15.773], [0.799, 2.296, 18.878], [10.174, 3.144, 14.162], [7.896, 9.019, 11.655], [3.131, 1.78, 11.992], [8.316, 6.711, 15.599], [4.005, 7.691, 16.128], [2.96, 4.708, 20.799], [6.511, 1.605, 13.645], [1.581, 4.568, 18.51], [8.111, 5.286, 14.05], [1.177, 7.56, 17.368], [2.61, 9.235, 16.788], [4.225, 0.669, 19.089], [9.575, 2.952, 16.762], [2.457, 8.703, 10.414], [5.414, 5.218, 11.718]]}, "structure_after_r2SCAN": {"cell_angstrom": [10.5, 10.5, 30.0], "elements": "O O Si O O Si O Si Si O O O Si O O O O O O O O O O Si O O O O O Si Si O Si Si O O O O Si O O O O Si Si O Si Si Si O O Si Si O Si O O O Si O O O Si O Si O O Si O O O Si O O Hf O O O Hf O Hf O O O O O O Hf O O Hf O O O O O Hf O Hf O Hf O Hf O Hf Hf O Hf Hf Hf O Hf O O Hf O O Hf O Hf O Hf O O O O O O O O Hf Hf O Hf O O O O Hf O Hf O O O O O O O O Nb O Nb O O O Nb Y O O Y O O O Y Nb O O Y", "tags": "101110010000011110111100011001100101111000100010100000101101001000011010121221211211122112111121122211222212222121212122112212211112111222211212111111111111111111111111", "positions_angstrom": [[6.577, 6.995, 11.265], [4.267, 9.809, 8.981], [2.372, 4.641, 10.965], [3.26, 7.655, 20.167], [1.504, 2.072, 12.655], [1.011, 0.326, 6.934], [6.202, 9.382, 7.061], [9.093, 10.02, 12.398], [4.406, 6.244, 7.403], [1.91, 1.123, 5.832], [3.037, 5.492, 7.793], [6.726, 3.792, 5.373], [10.164, 8.204, 6.821], [1.092, 6.549, 10.231], [9.646, 0.583, 11.289], [1.821, 2.586, 15.698], [9.698, 3.131, 11.536], [7.624, 4.59, 7.791], [3.25, 6.056, 11.024], [4.454, 1.251, 13.132], [3.588, 3.608, 11.487], [2.808, 0.768, 10.505], [8.337, 10.475, 8.051], [10.288, 6.881, 9.363], [7.386, 8.302, 9.1], [1.92, 4.01, 9.56], [10.317, 9.144, 13.019], [5.408, 3.419, 7.655], [9.9, 5.67, 8.357], [2.186, 7.344, 11.112], [1.181, 6.603, 16.135], [10.489, 1.35, 7.639], [3.357, 1.663, 6.359], [1.071, 8.469, 13.782], [8.288, 2.269, 6.72], [0.464, 7.299, 14.794], [10.38, 5.768, 16.67], [7.499, 3.232, 15.185], [7.738, 7.852, 10.63], [9.252, 4.658, 5.869], [2.946, 2.609, 7.64], [0.332, 9.541, 6.208], [2.46, 5.691, 15.755], [2.288, 4.052, 7.968], [7.985, 3.82, 6.401], [8.599, 2.178, 9.355], [8.744, 1.929, 10.952], [4.647, 9.438, 7.44], [2.776, 10.016, 9.48], [0.233, 6.815, 6.186], [1.908, 10.267, 8.158], [6.268, 4.406, 8.644], [8.918, 1.454, 7.958], [4.84, 5.424, 6.037], [10.748, 2.414, 15.426], [10.433, 8.205, 8.435], [4.334, 6.08, 13.63], [6.297, 3.999, 10.158], [7.622, 9.087, 7.715], [9.153, 7.052, 10.48], [4.16, 0.255, 6.587], [5.475, 5.844, 8.611], [7.16, 4.639, 14.406], [4.175, 7.852, 7.193], [10.364, 5.351, 6.824], [8.543, 8.26, 6.662], [1.026, 4.237, 6.967], [0.361, 3.299, 12.609], [3.541, 9.829, 18.736], [4.233, 2.712, 5.443], [7.348, 1.811, 11.688], [5.255, 3.833, 6.058], [7.783, 8.742, 14.972], [7.233, 1.09, 24.358], [5.811, 4.44, 18.21], [7.236, 4.589, 24.368], [1.982, 1.088, 24.359], [9.114, 3.094, 19.229], [3.277, 9.83, 23.99], [10.242, 0.884, 15.354], [4.878, 6.532, 20.282], [10.003, 2.838, 22.599], [6.198, 4.464, 20.378], [0.861, 8.178, 20.656], [1.99, 9.434, 14.642], [9.674, 8.09, 24.411], [7.281, 6.336, 22.406], [7.993, 2.502, 17.015], [9.423, 8.694, 16.832], [7.278, 9.84, 22.401], [2.203, 9.82, 20.264], [0.859, 0.968, 20.82], [8.957, 0.754, 17.619], [5.984, 8.147, 20.799], [7.282, 2.846, 22.404], [4.076, 3.079, 18.925], [10.468, 4.462, 18.341], [2.03, 6.334, 22.406], [3.28, 2.834, 23.992], [7.234, 8.091, 24.36], [7.38, 2.657, 20.332], [6.406, 5.754, 15.41], [8.529, 9.836, 23.985], [4.75, 9.832, 22.599], [0.616, 1.088, 22.885], [8.53, 2.836, 23.989], [5.988, 1.182, 20.75], [8.53, 6.337, 23.992], [3.278, 6.332, 23.994], [0.615, 8.087, 22.886], [4.423, 8.084, 24.417], [1.753, 6.256, 20.236], [4.428, 4.582, 24.418], [5.285, 6.309, 18.421], [5.864, 8.084, 22.889], [0.836, 10.017, 18.71], [4.752, 6.334, 22.606], [7.176, 9.78, 20.242], [1.981, 8.084, 24.362], [0.618, 4.587, 22.889], [3.348, 1.153, 20.371], [10.156, 1.21, 19.2], [9.674, 1.084, 24.41], [10.001, 9.838, 22.593], [3.822, 1.314, 17.144], [4.422, 1.079, 24.412], [2.032, 2.844, 22.405], [7.166, 0.87, 15.879], [10.407, 6.306, 19.188], [6.071, 10.24, 18.648], [2.49, 3.127, 20.33], [5.869, 4.586, 22.893], [4.546, 4.285, 16.554], [2.919, 3.298, 17.169], [6.478, 2.369, 18.451], [4.754, 2.836, 22.605], [2.028, 9.835, 22.403], [9.678, 4.585, 24.412], [5.864, 1.084, 22.887], [8.656, 8.768, 19.543], [10.26, 8.268, 18.588], [1.985, 4.586, 24.367], [8.52, 0.929, 20.401], [10.002, 6.337, 22.602], [1.25, 4.58, 12.124], [0.844, 4.42, 20.737], [6.202, 4.005, 13.272], [7.658, 4.518, 17.567], [1.904, 7.655, 12.636], [4.41, 6.148, 15.387], [8.421, 0.304, 13.655], [8.639, 10.202, 15.709], [1.24, 2.564, 18.693], [10.338, 3.298, 14.118], [8.027, 9.102, 11.624], [3.209, 1.815, 11.992], [8.572, 6.854, 15.568], [4.283, 7.891, 15.906], [3.422, 5.001, 20.581], [6.655, 1.723, 13.651], [1.984, 4.847, 18.347], [8.444, 5.467, 13.969], [1.552, 7.776, 17.221], [2.953, 9.479, 16.564], [4.646, 0.959, 18.862], [9.965, 3.139, 16.69], [2.44, 8.703, 10.331], [5.478, 5.301, 11.654]]}, "run_times": ["melt and quench of 2 cells with the learned potential PET-MAD, 64 runs (168 atoms): 2,430 to 6,181 s each on 4 vCPUs (AMD EPYC, Intel Xeon).", "r²SCAN relaxation, 128 runs (168 atoms): 105 to 1,023 s each on 16 vCPUs (AMD EPYC, Intel Xeon).", "HSE06 single point, 4 runs (168 atoms): 433 to 1,474 s each on 16 vCPUs (AMD EPYC, Intel Xeon)."]}